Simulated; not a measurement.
{"formula": "BaYCuS3", "space_group": "P2_1/m", "property": "band gap", "method": {"name": "HSE06, without phonons or spin–orbit coupling, but for the values that name the coupling", "program": "dft", "known_error": "In our tests on 80 compounds of Cu or Ag, HSE06 missed the measured gap by 0.35 eV on average, and was usually too narrow."}, "values": {"band_gap_eV": 1.7, "gap_type": "direct", "valence_top_at": "Γ", "conduction_bottom_at": "Γ", "least_direct_gap_eV": 1.7, "band_gap_with_spin_orbit_eV": 1.69}, "structure": {"cell": {"a": 8.549, "b": 3.998, "c": 8.855, "beta": 105.57}, "sites": [["Ba", "2e", 0.1936, 0.25, 0.2427], ["Y", "2e", 0.6731, 0.25, 0.1632], ["Cu", "2e", 0.083, 0.25, 0.5925], ["S", "2e", 0.1141, 0.25, 0.8621], ["S", "2e", 0.5502, 0.25, 0.8381], ["S", "2e", 0.7966, 0.25, 0.4774]], "relaxed_in": "r²SCAN", "starting_structure": "a calculated one from the Open Quantum Materials Database"}, "ground_state": {"method": "r²SCAN", "program": "dft", "energy_above_hull_meV_per_atom": 35, "band_gap_eV": 0.97, "magnetic_order": "none"}, "notes_on_the_results": {"notes": ["The gap with spin–orbit coupling is HSE06's, less the 0.01 eV that the coupling takes from the gap in r²SCAN on this structure.", "The remaining notes are on the crystal's structure and ground state.", "The crystal lies 35 meV per atom above another structure of this formula, one from the Materials Project in space group Cmcm."]}, "run_times": {"this_property": ["HSE06 single point with band energies (12 atoms, 48 k-points, bands at 2 k-points): 21 s on 16 vCPUs (AMD EPYC).", "r²SCAN+SOC single point with band energies (12 atoms, 48 k-points, with a search for the band edges over many further k-points): 18 s on 16 vCPUs (AMD EPYC).", "Together these used 10 vCPU-minutes.", "Of these, the runs added for a study of the band edges with spin–orbit coupling (methods run: r²SCAN+SOC) used 4.8 vCPU-minutes.", "A calculation may also rest on runs that weren't added for it."]}}